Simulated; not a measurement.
{"material": "amorphous Bi₄₀Al₃₄Hf₂₆ oxide", "family": "optical oxide films and glasses", "design": {"base": "Hf", "second": "Bi", "second_percent": 40, "third": "Al", "third_percent": 34, "fourth": null, "fourth_percent": 0}, "nominal_atomic_percent": {"Al": 12.93, "Bi": 15.21, "Hf": 9.89, "O": 61.98}, "method": "The learned potential PET-MAD-S 1.6 cooled 6 melts of about 100 atoms (starting temperature 4300 to 4500 K) at 95 to 98 K/ps, with its pressure corrected to DFT's, to 45% of their starting temperature, and then to 300 K in a few ps. r²SCAN+rVV10 then relaxed each glass's atoms and volume at 0 K. Springs kept the hot anions from pairing. So fast a quench leaves more disorder than a real glass has, and the composition may really crystallise or unmix. VASP then calculated the cells in r²SCAN+rVV10 at one k-point, without spin. A cell counts as relaxed if no force is over 0.15 eV/Å. A learned potential proposes how the ions follow a strain or a field, and directions in which it slides are pinned. That can leave one cell's modulus a fifth too high. The moduli are Voigt's averages, an upper bound. Neighbours are counted within 1.32 times the cation's usual distance to its three nearest anions, and their means are over the cations. The mean bond length averages each kind of bond's median. The formation energy is from the elements' crystals and molecules, whose runs had their own cutoff and k-meshes, with no correction. The electrons' responses are plain r²SCAN's. ε∞ and the Born charges are from our DFT code, by perturbation theory on a 3×3×3 mesh, and the ions' part of κ from its r²SCAN+rVV10 forces at one k-point. For the charges and the ions' part, our DFT code first relaxed each cell's atoms and volume again, in r²SCAN+rVV10. ε∞, the other values and any relaxed structure shown are of the cells as VASP had relaxed them. The spectrum is VASP's, of independent electrons on a 2×2×2 mesh, with the empty bands raised by HSE06's shift. Tauc's line is fitted where α is 30,000 to 200,000 per cm, and no gap is given where it ends well below the cells' lowest transitions. The index is at 633 nm, from our DFT code's ε∞, with that spectrum's dispersion.", "check_against_measurements": {"summary": "Against measurements on dense films and bulk glasses of oxides and oxynitrides, this method's mean error, and its root-mean-square error in a change, were: density 1% low and 5% (45 cases); Young's modulus 18% low and 21% (29 cases); index 1% high and 3% (34 cases); dielectric constant κ 3% low and 37% (76 cases); Tauc gap 13% low and 23% (31 cases, and 1 with no value). Over amorphous materials of all sorts, they were 1% high and 2% for 50 bond lengths, and 1% high and 13% for 53 coordination numbers. No formation energy or thermal conductivity was compared. Those cases had ε∞, the Born charges and the forces from VASP, so the index and κ with our DFT code's haven't been compared with measurements.", "properties": {"density": {"bar": "met", "least_change_taken_as_resolved": "12%"}, "Young's modulus": {"bar": "missed, with an error in a change of 21% (23% among films), against a bar of 11% and 64% for predicting no change", "least_change_taken_as_resolved": "26%"}, "refractive index": {"bar": "missed, with an error in a change of 4.1% among films, against a bar of 3.5% and 19% for predicting no change", "least_change_taken_as_resolved": "7%"}, "dielectric constant κ": {"bar": "missed, with an error in a change of 37% (45% among films), against a bar of 15% and 90% for predicting no change", "least_change_taken_as_resolved": "57%"}, "Tauc gap": {"bar": "missed, with an error in a change of 23%, against a bar of 9% and 39% for predicting no change", "least_change_taken_as_resolved": "26%"}, "mean bond length": {"bar": "missed, with an error in a change of 2.7% among films, against a bar of 2% and 22% for predicting no change", "least_change_taken_as_resolved": "4%"}, "mean coordination number": {"bar": "missed, with an error in a change of 13% (15% among films), against a bar of 10% and 69% for predicting no change", "least_change_taken_as_resolved": "17%"}}}, "density_g_per_cm3": {"mean": 7.431, "standard_error": 0.129, "cells": 6}, "youngs_modulus_gpa": {"mean": 83.51, "standard_error": 5.705, "cells": 6}, "refractive_index": {"mean": 2.152, "standard_error": 0.018, "cells": 4}, "static_dielectric_constant": {"mean": 21.831, "standard_error": 1.401, "cells": 4}, "tauc_gap_ev": {"mean": 3.605, "standard_error": 0.039, "cells": 4}, "mean_coordination": {"mean": 5.216, "standard_error": 0.095, "cells": 6}, "mean_bond_length_angstrom": {"mean": 2.091, "standard_error": 0.011, "cells": 6}, "formation_energy_ev_per_atom": {"mean": -2.629, "standard_error": 0.013, "cells": 6}, "reuss_lower_bound_on_youngs_modulus_gpa": 74.986, "neighbours": {"Al": {"O": {"number": 4.429, "median_distance_angstrom": 1.785}}, "Bi": {"O": {"number": 5.264, "median_distance_angstrom": 2.306}}, "Hf": {"O": {"number": 6.169, "median_distance_angstrom": 2.095}}, "O": {"Al": {"number": 0.922, "median_distance_angstrom": 1.785}, "Bi": {"number": 1.295, "median_distance_angstrom": 2.306}, "Hf": {"number": 0.984, "median_distance_angstrom": 2.095}}}, "spectrum": {"note": "Near and below the gap it includes the defect states that so fast a quench leaves.", "photon_energy_ev": [2.6, 3.1, 3.6, 4.1, 4.6, 5.1, 5.6, 6.1, 6.6], "epsilon_2": [0.0, 0.0, 0.005, 0.251, 1.067, 1.957, 3.114, 4.211, 4.994]}, "notes_on_the_results": {"remarks": ["HSE06's highest filled and lowest empty levels at Γ, which may be a defect's, lie 3.66, 3.81, 3.74, 4.17 eV apart in the cells. It puts the six levels on each side of the gap 0.79 eV further apart, on average, than r²SCAN does.", "Tauc's line is fitted to the cells' mean r²SCAN spectrum of independent electrons, raised by that much, where α is 30,000 to 200,000 cm⁻¹. α first reaches 10,000 cm⁻¹ at 3.85 eV and 100,000 cm⁻¹ at 4.65 eV.", "The cells' own indices are 2.203, 2.151, 2.121, 2.133, and those cells' mean density is 7.540 g/cm³."]}, "run_times": ["r²SCAN response to a field in our DFT code, 8 runs (100 atoms): 31 to 49 s each on one H100.", "r²SCAN+rVV10 relaxation in our DFT code, 4 runs (100 atoms): 122 to 184 s each on 8 vCPUs (Intel Xeon).", "r²SCAN+rVV10 force constants in our DFT code, along moves proposed by the learned potential PET-MAD-S 1.6, 4 runs (100 atoms): 171 to 378 s each on 8 vCPUs (AMD EPYC, Intel Xeon)."]}